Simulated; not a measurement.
{"formula": "Y3Ag4Zn2", "space_group": "C2/m", "property": "electric field gradients and quadrupole couplings", "method": {"name": "r²SCAN", "program": "dft", "known_error": "In our tests on 74 crystals, 83 quadrupole couplings of various elements lay typically 10% from the measured ones, and within 25% four times in five, though small ones can be far off."}, "notes": ["The gradients are for atoms at rest. Vzz is the tensor's principal value of largest size. A coupling is the size of eQVzz/h, for the isotope's tabulated quadrupole moment Q (Stone, IAEA, INDC(NDS)-0833, 2021). A site's number counts its element's sites in the structure's order."], "caution": "Some of these results are doubtful; see the notes after them.", "structure": {"cell": {"a": 10.479, "b": 4.634, "c": 8.726, "beta": 115.66}, "sites": [["Y", "2a", 0, 0, 0], ["Y", "4i", 0.3439, 0, 0.3229], ["Ag", "4i", 0.0737, 0, 0.3984], ["Ag", "4i", 0.2784, 0, 0.9342], ["Zn", "4i", 0.3673, 0, 0.6974]], "relaxed_in": "r²SCAN", "starting_structure": "a calculated one from the Alexandria database"}, "values": {"sites": {"Y1": {"Vzz_1e21_V_per_m2": -1.66, "asymmetry": 0.82}, "Y2": {"Vzz_1e21_V_per_m2": 1.06, "asymmetry": 0.72}, "Ag1": {"Vzz_1e21_V_per_m2": 11.4, "asymmetry": 0.39}, "Ag2": {"Vzz_1e21_V_per_m2": 14.5, "asymmetry": 0.19}, "Zn": {"Vzz_1e21_V_per_m2": 8.34, "asymmetry": 0.1, "Vzz_axis": "at 87° to its shortest bond (to Ag)", "isotope": "67Zn", "quadrupole_coupling_size_MHz": 24.6, "highest_NQR_line_MHz": 7.37}}}, "ground_state": {"method": "r²SCAN", "program": "dft", "energy_above_hull_meV_per_atom": 44, "magnetic_order": "none"}, "notes_on_the_results": {"notes": ["At Y1, Y2, Ag1 and Ag2, a coarser mesh of k-points may change the gradient by up to a quarter, or by 0.04 × 10²¹ V/m² where it is small.", "Where the asymmetry is near 1, Vzz's sign and axis say little."]}, "run_times": {"this_property": ["r²SCAN single point with electric field gradients, 2 runs (9 atoms): 12 s (960 k-points) and 30 s (2,160 k-points) on 16 vCPUs (AMD EPYC)."]}}